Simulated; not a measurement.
{"formula": "Th5AsS4", "space_group": "Immm", "property": "relaxed structure and formation energy", "method": {"name": "r²SCAN", "program": "our DFT code", "known_error": "On compounds other than oxides and halides in our tests, it missed measured formation enthalpies by 0.06 eV per atom and volumes by 1.6% on average. Its competing phases and elements may have used any of our builds. Put on one zero, their energies agreed within 0.13 meV per atom in nine of ten, but about one magnetic run in fifty ended in another state."}, "notes": ["A learned potential took the relaxation's first steps, and DFT finished it. No distortion of lower symmetry was looked for, except any that an order of spins or orbitals brings, so the crystal may be unstable against one.", "The values with spin–orbit coupling rest on a further run, with no atom moved. All the others leave it out. In our tests on ThN and ThTe, the coupling raised the formation energy by 0.01 eV per atom in our DFT code, but by 0.06 and 0.03 in VASP.", "The hull is built from a list of measured and predicted phases of these elements, in the same method. Most of those were relaxed by a learned potential and then loosely by DFT, which in a few left the potential's cell as it was.", "In our tests the cohesive energies of Th to Cm missed by up to 1 eV per atom.", "The states at the Fermi level are averaged over about 0.1 eV.", "A label such as Th1 counts that element's sites, in the structure's order.", "The formation energy is relative to fcc Th, black As (not its usual form) and orthorhombic S₈.", "Our list of phases has no other structure of this formula, so none was compared.", "Thorium has no stable isotope, so this crystal is radioactive."], "structure": {"cell": {"a": 4.102, "b": 5.787, "c": 20.378}, "sites": [["Th", "2a", 0, 0, 0], ["Th", "4i", 0, 0, 0.1995], ["Th", "4i", 0, 0, 0.3961], ["As", "2d", 0.5, 0, 0.5], ["S", "4j", 0.5, 0, 0.0998], ["S", "4j", 0.5, 0, 0.2973]], "relaxed_in": "r²SCAN", "before_relaxation": {"source": "a calculated one from the Alexandria database", "space_group": "Immm", "cell": {"a": 4.115, "b": 5.787, "c": 20.282}, "sites": [["Th", "2a", 0, 0, 0], ["Th", "4i", 0, 0, 0.1993], ["Th", "4i", 0, 0, 0.3958], ["As", "2d", 0.5, 0, 0.5], ["S", "4j", 0.5, 0, 0.0998], ["S", "4j", 0.5, 0, 0.297]]}}, "values": {"formation_energy_eV_per_atom": -1.945, "energy_above_hull_meV_per_atom": 9, "cohesive_energy_eV_per_atom": 6.38, "band_gap_eV": 0.0, "states_at_fermi_level_per_eV_per_atom": 0.62, "unenhanced_sommerfeld_coefficient_mJ_per_K2_per_mol_of_atoms": 1.47, "density_g_per_cm3": 9.36, "volume_Å3_per_atom": 24.19, "magnetic_order": "none", "formation_energy_with_spin_orbit_eV_per_atom": -1.932, "band_gap_with_spin_orbit_eV": 0.0, "states_at_fermi_level_with_spin_orbit_per_eV_per_atom": 0.61, "dimensions_of_bonding": 3, "is_polar": false, "nearest_neighbours_Å": {"Th–S": 2.86, "Th–As": 2.89}, "neighbours": {"Th1": "4 S at 2.89 Å and 2 As at 2.89 Å [ThS₄As₂ octahedron]", "Th2": "6 S (2 at 2.86 and 4 at 2.89 Å) and 12 Th at 4.00 to 4.10 Å [ThS₆ octahedron]", "Th3": "4 S (2 at 2.87 and 2 at 2.89 Å), 2 As at 2.95 Å and 12 Th at 4.00 to 4.24 Å [ThS₄As₂ octahedron]", "As": "6 Th (2 at 2.89 and 4 at 2.95 Å)", "S1": "6 Th at 2.89 Å", "S2": "6 Th (2 at 2.86, 2 at 2.87 and 2 at 2.89 Å)"}, "lowest_mixture_of_other_formulas": [{"formula": "ThS", "space_group": "Fm-3m", "share_of_atoms": 0.8, "formation_energy_eV_per_atom": -2.041, "structure_is_from": "the Materials Project"}, {"formula": "ThAs", "space_group": "Fm-3m", "share_of_atoms": 0.2, "formation_energy_eV_per_atom": -1.603, "structure_is_from": "the Materials Project"}], "energy_above_that_mixture_meV_per_atom": 9}, "notes_on_the_results": {"notes": ["Through their 2 As and 4 S, Th1 and Th3 each share edges with 12 Th, and corners with 6 Th (Th–S/As–Th 177 to 180°). Through its 6 S, Th2 shares edges with 12 Th, and corners with 6 Th (Th–S–Th 177 to 180°).", "The relaxed crystal is itself among the listed phases, one from Alexandria.", "No lower state came from starting with parallel or opposed spins."]}, "run_times": {"relaxation_and_ground_state": ["The learned potential PET-MAD, first guess at the structure, which DFT may not use (10 atoms): 15 s on 4 vCPUs (Intel Xeon).", "Our DFT code, r²SCAN single point, 13 runs: from 10 s (10 atoms, 200 k-points, light settings) to 1.9 min (10 atoms, 200 k-points, spin-polarised, light settings) on 4 vCPUs, summing to 7.4 min.", "Our DFT code, r²SCAN relaxation (10 atoms, 160 k-points, 4 steps): 23 s on 4 vCPUs (Intel Xeon 6975P-C).", "Our DFT code, r²SCAN relaxation (10 atoms, 392 k-points, 4 steps): 3 s on one H100 GPU.", "Our DFT code, r²SCAN single point with band energies (10 atoms, 240 k-points, bands at 176 k-points): 24 s on 4 vCPUs (AMD EPYC 9R05).", "Our DFT code, r²SCAN single point with density of states (10 atoms, 100 k-points, 800-point k-mesh for the density of states): 15 s on 4 vCPUs (AMD EPYC 9R05).", "Our DFT code, r²SCAN+SOC single point with density of states (10 atoms, 100 k-points, 800-point k-mesh for the density of states): 2.0 min on 4 vCPUs (Intel Xeon Platinum 8488C).", "Together these used 43 vCPU-minutes and 3 s of an H100."]}}